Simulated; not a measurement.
{"formula": "CrSnAsO6", "space_group": "P4_2nm", "property": "lattice thermal conductivity", "of": {"temperature_K": 300}, "method": {"name": "the phonons' Boltzmann equation with three-phonon, four-phonon and isotope scattering but none by spins, and wave-like tunnelling between branches, on forces from r²SCAN+U", "program": "The DFT code, phono3py 4.13 and FourPhonon 1.3, with our own scripts for the force constants", "known_error": "In our test of r²SCAN near 300 K on 44 crystals that are bonded in three dimensions, it lay typically 13% above single crystals' measured values and 50% above polycrystals', and one in ten was off by a factor of 2. None of those was a metal or a magnet, or held hydrogen."}, "notes": ["The conductivity is a mean over directions, for the perfect lattice as it is at 0 K, whether or not that survives to this temperature.", "The force constants were fitted to the forces in 40 randomly displaced supercells, with Born charges found by perturbation theory with PBEsol+U, on the crystal as relaxed in that, with a U of 2.8 eV on Cr.", "The strongest bonds set the cubic forces' share, which says little of a loosely held atom.", "The carriers' medians are weighted by the heat that each mode carries, and that of the free path needn't be the product of the other two. These medians follow whichever modes still carry the heat, so more scattering can raise them.", "Branches are counted from the lowest at each wavevector.", "The phonons' mesh has 405 wavevectors, and a listed mode's share of the heat is that of all its equivalent wavevectors together. The modes nearest Γ also stand for the longer waves that the mesh misses, so their shares, and those of the lowest frequencies, depend on the mesh.", "Tunnelling between branches is in the conductivity, and is left out of the shares of the heat and of the medians.", "The grains' walls are taken to scatter every phonon. The values by axis within one grain include tunnelling.", "The crystal is taken as perfectly ordered, and any mixing of its elements on one kind of site, as in a solid solution, would usually lower the conductivity, and greatly if their masses differ widely.", "An element's sites are numbered in the order in which the structure lists them.", "The heat capacity and the diffusivity too are the vibrations' alone.", "Wavevectors q are in the reciprocal axes of the conventional cell.", "The values leave out spin–orbit coupling.", "The remaining notes are on the crystal's structure and ground state.", "In our tests on oxides, the gap in r²SCAN with a U missed measured ones by 0.5 eV on average, and was about as often too wide as too narrow.", "r²SCAN+U can choose the wrong magnetic order, or give one to a crystal that really has none."], "values": {"conductivity_W_per_m_K": 27, "conductivity_by_axis_W_per_m_K": {"a": 26, "b": 26, "c": 30}, "isotopically_pure_conductivity_W_per_m_K": 28, "conductivity_in_100_nm_grains_W_per_m_K": 13, "conductivity_by_axis_within_one_100_nm_grain_W_per_m_K": {"a": 13, "b": 13, "c": 13}, "frequency_below_which_heat_is_carried_in_100_nm_grains_cm-1": {"50%": 128, "90%": 281}, "percent_of_heat_by_the_lowest_three_branches_in_100_nm_grains": 55, "lattice_thermal_diffusivity_mm2_per_s": 9.8, "isochoric_heat_capacity_MJ_per_m3_K": 2.81, "heat_carriers": {"median_free_path_nm": 120, "median_speed_km_per_s": 4.2, "median_lifetime_ps": 22, "percent_of_heat_capacity_that_carries_half_the_heat": 0.93}, "frequency_below_which_heat_is_carried_cm-1": {"50%": 89, "90%": 201}, "percent_of_heat_by_frequency_cm-1": {"0 to 50": 17, "50 to 100": 40, "100 to 150": 22, "150 to 200": 10, "200 to 250": 3, "250 to 300": 3, "over 300": 4}, "percent_of_heat_by_branch": {"1": 30, "2": 20, "3": 23, "4": 4, "5": 7, "6": 3, "7 to 54": 13}, "modes_that_carry_the_most_heat": [{"branch": 3, "at": "q = (1/9, 0, 1/5)", "equivalent_wavevectors": 8, "frequency_cm-1": 87, "speed_km_per_s": 7.9, "lifetime_ps": 36, "percent_of_heat": 5.8}, {"branch": 3, "at": "q = (0, 0, 1/5)", "equivalent_wavevectors": 2, "frequency_cm-1": 67, "speed_km_per_s": 8.9, "lifetime_ps": 92, "percent_of_heat": 4.9}, {"branch": 1, "at": "q = (1/9, 0, 0)", "equivalent_wavevectors": 4, "frequency_cm-1": 36, "speed_km_per_s": 4.3, "lifetime_ps": 140, "percent_of_heat": 4.1}, {"branch": 3, "at": "q = (1/9, 0, 0)", "equivalent_wavevectors": 4, "frequency_cm-1": 56, "speed_km_per_s": 6.8, "lifetime_ps": 53, "percent_of_heat": 3.7}, {"branch": 1, "at": "q = (1/9, 0, 1/5)", "equivalent_wavevectors": 8, "frequency_cm-1": 48, "speed_km_per_s": 4.2, "lifetime_ps": 76, "percent_of_heat": 3.5}, {"branch": 1, "at": "q = (1/9, 1/9, 1/5)", "equivalent_wavevectors": 8, "frequency_cm-1": 47, "speed_km_per_s": 3.7, "lifetime_ps": 77, "percent_of_heat": 2.5}, {"branch": 2, "at": "q = (1/9, 0, 1/5)", "equivalent_wavevectors": 8, "frequency_cm-1": 58, "speed_km_per_s": 5.3, "lifetime_ps": 33, "percent_of_heat": 2.3}, {"branch": 1, "at": "q = (2/9, 1/9, 1/5)", "equivalent_wavevectors": 16, "frequency_cm-1": 74, "speed_km_per_s": 4.4, "lifetime_ps": 30, "percent_of_heat": 2.2}], "heat_capacity_weighted_anharmonic_linewidth_percent_of_frequency": 0.74, "cubic_forces_at_classical_thermal_displacements_percent_of_harmonic": 12, "four_phonon_percent_of_heat_carrying_phonons_scattering": 3, "tunnelling_percent_of_conductivity": 1}, "structure": {"cell": {"a": 4.548, "c": 8.997}, "sites": [["Cr", "2a", 0, 0, 0], ["Sn", "2a", 0, 0, 0.3315], ["As", "2a", 0, 0, 0.6657], ["O", "4c", 0.1824, 0.1824, 0.8229], ["O", "4c", 0.1912, 0.1912, 0.5134], ["O", "4c", 0.2111, 0.2111, 0.1623]], "relaxed_in": "r²SCAN+U (U = 1 eV on Cr)", "starting_structure": "a calculated one from the Alexandria database"}, "ground_state": {"method": "r²SCAN+U", "program": "dft", "energy_above_hull_meV_per_atom": 28, "magnetic_order": "antiferromagnetic"}, "notes_on_the_results": {"notes": ["The forces are those of the antiferromagnetic state that was calculated, at 0 K. Its spins then have less symmetry than the crystal, so the fit averages the force constants over their domains, and misses the harmonic forces by 0.9%. Heat that the spins carry is left out, and so is their scattering of phonons. That scattering would lower the lattice's part, above all where the spins are disordered. In our test at 300 K, MnF₂, MnO and MnTe, and NiO and Fe₂O₃ with a U, came out at 0.7 to 1.4 times their measured conductivities, but Cr₂O₃ at 3.4 times.", "The conductivity would be 3% higher without four-phonon scattering, and unchanged in the relaxation-time approximation.", "Our own correction for the longest sound waves, which phono3py's mesh samples poorly, gives 15% of the conductivity.", "By the fitted force constants, the lowest optical mode at Γ is 122 cm⁻¹, moving the atoms mostly perpendicular to c, with 100% of its kinetic energy on O (40% on O3 and 32% on O1); and the lowest mode of the waves that double the cell, at Z, is 75 cm⁻¹, moving the atoms mostly perpendicular to c, with 45% of its kinetic energy on Sn, 22% on O, 21% on As and 12% on Cr. A mode can be low because its atoms are heavy, so these shares needn't show which atom is held most loosely.", "A separate calculation of its harmonic spectrum, by frozen waves, found no imaginary mode at its own wavevectors."]}, "run_times": {"this_property": ["Drawing of randomly displaced supercells: 3 s on 4 vCPUs (AMD EPYC).", "r²SCAN+U single point, 44 runs (spin-polarised): from 21 s (180 atoms, 1 k-point) to 3.2 min (180 atoms, 2×2×2 k-mesh) on 16 vCPUs (AMD EPYC), summing to 39 min.", "PBEsol+U single point (36 atoms, 24 k-points, spin-polarised): 30 s on 4 vCPUs (AMD EPYC).", "PBEsol+U single point (36 atoms, 96 k-points, spin-polarised): 30 s on 16 vCPUs (AMD EPYC).", "PBEsol+U relaxation (36 atoms, 24 k-points, spin-polarised, 6 steps): 22 s on 16 vCPUs (AMD EPYC).", "PBEsol+U single point with band energies, 2 runs (36 atoms, 96 k-points, spin-polarised): 41 s (bands at 20 k-points) and 70 s (bands at 67 k-points) on 16 vCPUs (AMD EPYC).", "PBEsol+U DFPT permittivity and Born charges with their ground state (36 atoms, 54 k-points, further k-points of its own for the field's response, spin-polarised): 2.1 min on 16 vCPUs (AMD EPYC).", "phono3py and FourPhonon, phonon Boltzmann transport with three-phonon scattering and randomly sampled four-phonon processes, after a fit of force constants to given forces (18 atoms, 405 three-phonon q-points): 3.0 min on 16 vCPUs (AMD EPYC).", "Together these used 13 vCPU-hours."]}}